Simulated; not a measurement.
{"formula": "CuInS2", "space_group": "I-42d", "property": "the electronic and static permittivities, Born charges and optical vibrations at Γ", "method": {"name": "the dielectric response, starting from the crystal as relaxed in r²SCAN+D3", "program": "our DFT code", "run_in": "r²SCAN+D3", "as_run": ["Our DFT code calculated the response to a field and the vibrations at Γ by perturbation theory in r²SCAN+D3, for the relaxed crystal. The k-mesh may be coarse for the vibrations. It wasn't refined further, since a small error in their forces would change the static permittivity by under 4%."], "by_quantity": ["birefringence: r²SCAN+D3, of the electrons alone, at long wavelengths; in size", "refractive index: r²SCAN+D3, of the electrons alone, at long wavelengths"], "in_general": "Perturbation theory gives the electronic permittivity and, except in most magnets, the Born charges. Where it can't take the ground state's functional, another stands in. Harmonic vibrations give the ions' part. Against measurements, r²SCAN's electronic permittivity was typically 5% off (HSE06's 2%), at worst 31% high or 66% low, and the top frequency 3%. Across 120 crystals, r²SCAN's static permittivity was typically 4% off below 20, and 21% above. Our DFT code gives the electrons' response and force constants. A repeat uses VASP. Our own scripts take slopes where runs give only forces or Berry phases, impose symmetry and sum rules, find the modes, and apply Gonze and Lee's formulas.", "caveats": ["In our tests r²SCAN's ε∞ was 7% above measurement in GaAs, but 29% in Cu₂O, whose band edge has d states."]}, "caution": "Some of these results are doubtful; see the notes after them.", "values": {"electronic_permittivity": 9.0, "static_permittivity": 11.8, "refractive_index": 2.999, "birefringence": 0.046, "lowest_optical_vibration_at_Γ_in_cm⁻¹": 71, "highest_vibration_at_Γ_without_the_longitudinal_shift_in_cm⁻¹": 328, "highest_vibration_at_Γ_with_the_longitudinal_shift_in_cm⁻¹": 345}, "structure": {"cell": {"a": 5.491, "c": 11.078}, "sites": [["Cu", "4a", 0, 0, 0], ["In", "4b", 0, 0, 0.5], ["S", "8d", 0.221, 0.25, 0.125]], "relaxed_in": "r²SCAN+D3", "starting_structure": "a measured one from the Crystallography Open Database"}, "notes_on_the_results": {"notes": ["Our DFT code calculated the response to a field and the vibrations at Γ by perturbation theory in r²SCAN+D3, for the relaxed crystal. The k-mesh may be coarse for the vibrations. It wasn't refined further, since a small error in their forces would change the static permittivity by under 4%.", "Electronic permittivity ε∞, with the ions held: 9.09 in the plane of a and b and 8.81 along c, with a mean of 9.00. Well below the gap and above the vibrations, the mean gives a refractive index of 2.999, and the birefringence is 0.046, with the lower index for a field along c. In r²SCAN+D3, whose gaps are usually too narrow, the least direct gap is only 0.41 eV, so the index and the figures that follow from it may be too large. In our tests r²SCAN's ε∞ was 7% above measurement in GaAs, but 29% in Cu₂O, whose band edge has d states.", "Born charges in e, as means over directions: Cu +0.84, In +2.90, S −1.87 (principal values −2.77, −1.65 and −1.19).", "Static permittivity, with the ions free and the cell held: 11.6 in the plane of a and b and 12.1 along c, with a mean of 11.8. Of the 2.76 that the ions add to the mean, 0.99 comes from the vibration at 249 cm⁻¹ (kinetic energy 77% S and 14% Cu), 0.70 from that at 240 cm⁻¹ (73% S and 20% Cu) and 0.47 from that at 300 cm⁻¹ (82% S and 15% In). The lowest vibration that adds 0.1 or more is at 80 cm⁻¹ (52% Cu, 36% In and 12% S), and adds 0.13. The polar vibrations' mean frequency, weighted by what each adds and taken over inverse squares, is 218 cm⁻¹.", "Optical vibrations at Γ, without the longitudinal shift, in cm⁻¹: 71* (×2), 80*, 86* (×2), 94, 142* (×2), 158, 240*, 249* (×2), 287, 294, 300* (×2), 318* (×2), 323, 326*, 328. Those marked * are infrared-active. The lowest one's kinetic energy is 57% Cu, 29% In and 14% S, and the highest one's 87% S and 11% In. With the field that a long polar wave brings, the highest frequency in any direction is 345 cm⁻¹."], "on_the_method": {"caveats": ["In r²SCAN+D3, whose gaps are usually too narrow, the least direct gap is only 0.41 eV, so the index and the figures that follow from it may be too large."]}}, "run_times": {"this_calculation": ["Our DFT code, r²SCAN+D3 DFPT Γ-point phonons, permittivity and Born charges with their ground state (8 atoms, 245 k-points): 20 min on 16 vCPUs (AMD EPYC).", "Our DFT code, r²SCAN+D3 DFPT permittivity and Born charges with their ground state (8 atoms, 972 k-points, 7,200-point non-uniform k-mesh for the field's response in a reduced basis): 10 min on 32 vCPUs (AMD EPYC).", "Together these used 11 vCPU-hours."]}}